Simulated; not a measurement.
{"formula": "Na3VO2(HIO6)·5H2O", "space_group": "P-1", "property": "band gap", "method": {"name": "HSE06, without phonons or spin–orbit coupling, but for the values that name the coupling", "program": "dft"}, "notes": ["The change that spin–orbit coupling makes to the gap is from HSE06 made self-consistent with it."], "values": {"band_gap_eV": 4.57, "gap_type": "direct", "valence_top_at": "Γ", "conduction_bottom_at": "Γ", "least_direct_gap_eV": 4.57, "band_gap_with_spin_orbit_eV": 4.57, "least_direct_gap_with_spin_orbit_eV": 4.57}, "structure": {"cell": {"a": 6.049, "b": 8.719, "c": 11.277, "alpha": 70.55, "beta": 84.98, "gamma": 82.33}, "sites": [["Na", "2i", 0.0854, 0.2336, 0.423], ["Na", "2i", 0.093, 0.4724, 0.8522], ["Na", "2i", 0.1829, 0.0799, 0.1546], ["V", "2i", 0.4432, 0.8135, 0.4657], ["H", "2i", 0.0714, 0.8188, 0.065], ["H", "2i", 0.0886, 0.4319, 0.6133], ["H", "2i", 0.1598, 0.5775, 0.3621], ["H", "2i", 0.1691, 0.1299, 0.9006], ["H", "2i", 0.1971, 0.1453, 0.6993], ["H", "2i", 0.3164, 0.5997, 0.9871], ["H", "2i", 0.3532, 0.4163, 0.0754], ["H", "2i", 0.3978, 0.8483, 0.0059], ["H", "2i", 0.4084, 0.7541, 0.1493], ["H", "2i", 0.4122, 0.377, 0.6792], ["H", "2i", 0.4916, 0.5217, 0.7118], ["I", "2i", 0.3461, 0.8674, 0.72], ["O", "2i", 0.0397, 0.5273, 0.3427], ["O", "2i", 0.0833, 0.1917, 0.9498], ["O", "2i", 0.1036, 0.7553, 0.7567], ["O", "2i", 0.1656, 0.0427, 0.7679], ["O", "2i", 0.2402, 0.504, 0.0331], ["O", "2i", 0.2411, 0.7137, 0.4576], ["O", "2i", 0.2752, 0.9763, 0.5496], ["O", "2i", 0.3387, 0.8547, 0.0879], ["O", "2i", 0.3194, 0.2846, 0.5771], ["O", "2i", 0.4129, -0.0056, 0.3198], ["O", "2i", 0.467, 0.7721, 0.8742], ["O", "2i", 0.4448, 0.4114, 0.7497], ["O", "2i", 0.4738, 0.274, 0.3559]], "relaxed_in": "r²SCAN+rVV10", "starting_structure": "a calculated one from the Materials Project"}, "ground_state": {"method": "r²SCAN+rVV10", "program": "dft", "energy_above_hull_meV_per_atom": 0, "band_gap_eV": 3.31, "band_gap_with_spin_orbit_eV": 3.31, "magnetic_order": "none"}, "notes_on_the_results": {"on_the_method": {"known_error": "In our tests on 35 oxides of early transition metals to which it gave over 4 eV, HSE06's gap was always wider than the measured one, mostly an edge of absorption, by 1.0 eV on average."}}, "run_times": {"this_property": ["HSE06 single point with band energies, 2 runs (58 atoms): 31 s (8 k-points, bands at 1 k-point) and 46 s (12 k-points, bands at 7 k-points) on 16 vCPUs.", "HSE06+SOC single point with band energies (58 atoms, 8 k-points, bands at 1 k-point): 1.9 min on 32 vCPUs (AMD EPYC).", "Together these used 80 vCPU-minutes."]}}